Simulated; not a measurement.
{"material": "amorphous Hf₀.₈Sr₀.₂O₁.₈ on GaN", "family": "amorphous insulators on GaN and silicon carbide", "design": {"channel": "GaN", "host": "Hf", "guest": "Sr", "share": 0.2, "nitrogen": 0}, "what": "one periodic stack of amorphous Hf₀.₈Sr₀.₂O₁.₈ and GaN(0001), with two interfaces", "formula": "Ga120Hf28Sr7H18N120O72", "method": "Quenched from the melt with the learned potential PET-MAD, and partly relaxed in r²SCAN with the channel's inner planes held. The barriers use this stack's line-up, HSE06 edges for the channel, and dielectric-dependent PBE0 edges for the vibrating glass. The channel is two mirrored halves, whose backs are capped with hydrogen and face each other across a gap.", "check_against_measurements": {"summary": "Barriers for holes were compared with 18 photoemission values from three groups, mostly of simple oxides on GaN. A change of insulator within one group's values was 0.63 eV off, against 1.03 eV for predicting no change, but among the metal oxides alone it was hardly better than predicting no change. Barriers for electrons failed the same check (1.6 eV off, no better than no change), and oxynitrides, the interface's own dipole and the other properties are unchecked.", "properties": {"barrier for holes": {"bar": "missed, with an error in a change of 0.63 eV, where 0.5 was allowed and predicting no change gives 1.03", "least_change_taken_as_resolved": "0.65 eV"}}, "failed": {"barrier for electrons": "an error in a change of 1.63 eV, against a bar of 0.50 and 1.60 for predicting no change"}}, "known_limit": "Against 12 measured cases on GaN and SiC, ten of this method's conduction edges were within about 0.8 eV, as often high as low. MgO's was about 3 eV too low, and that of an oxide of Al and Ti 1.5 eV too high. So a change in the barrier for electrons between insulators was no better than predicting none.", "caveats": ["By our own rule, a cell is partly crystallised if its cations' strongest Bragg peak is over half a perfect crystal's. Glassy ones have 0.15 to 0.4 of it, and some lie between.", "The hybrid's gaps of these glasses can miss those of real films by about 2 eV either way. Silica's is 9.9 eV against a measured 8.9 (Afanas'ev and Stesmans, 2000), and MgO's barriers on GaN are 2.3 eV for holes and 0.1 for electrons, against a measured 1.2 and 2.8 (Supardan and colleagues, 2019)."], "against_photoemission": "This very pair wasn't compared. In the check's HfO₂ on GaN, the barrier for holes is 0.31 eV above the median of 2 series of measurements (whose values span 1.3 eV). This design may miss by another amount.", "quench_ps": 13.8, "partly_crystallised": false, "strongest_bragg_peak_of_the_cations": 0.28, "barriers_ev": {"electrons": 1.861, "holes": 1.322}, "r2scan_gap_at_one_k_point_ev": 2.206, "largest_force_left_ev_angstrom": 0.081, "structure_from_learned_potential": {"lattice_angstrom": [[9.567, 5.524, 0.0], [-9.567, 5.524, 0.0], [0.0, 0.0, 45.77]], "sites_fractional": [["Ga", 0.9917, 0.4938, 0.6158], ["Ga", 0.1708, 0.8343, 0.6121], ["Ga", 0.002, 0.9983, 0.6133], ["Ga", 0.1601, 0.3364, 0.6092], ["Ga", 0.3312, 0.6672, 0.604], ["Ga", 0.3342, 0.1699, 0.6115], ["Ga", 0.5005, 0.5057, 0.6153], ["Ga", 0.6646, 0.8344, 0.6168], ["Ga", 0.4994, 0.0072, 0.6153], ["Ga", 0.6656, 0.3359, 0.6154], ["Ga", 0.8402, 0.6722, 0.6149], ["Ga", 0.8351, 0.1662, 0.6139], ["N", 0.1597, 0.6601, 0.5991], ["N", 0.3347, 0.004, 0.5984], ["N", 0.1658, 0.169, 0.5988], ["N", 0.3352, 0.5018, 0.5974], ["N", 0.4984, 0.8384, 0.5999], ["N", 0.5016, 0.3395, 0.5997], ["N", 0.6688, 0.6693, 0.6013], ["N", 0.8323, 0.9968, 0.5999], ["N", 0.6683, 0.1699, 0.6004], ["N", 0.8312, 0.5012, 0.6001], ["N", 0.0034, 0.8335, 0.5982], ["N", 0.9942, 0.3348, 0.5976], ["Ga", 0.1627, 0.665, 0.5556], ["Ga", 0.3341, 0.0006, 0.5562], ["Ga", 0.1662, 0.1658, 0.5561], ["Ga", 0.3345, 0.4986, 0.5548], ["Ga", 0.5031, 0.8371, 0.5561], ["Ga", 0.5013, 0.3348, 0.5569], ["Ga", 0.6675, 0.6673, 0.5578], ["Ga", 0.8333, 0.9996, 0.5572], ["Ga", 0.6675, 0.168, 0.5574], ["Ga", 0.8327, 0.5, 0.5574], ["Ga", 0.9996, 0.833, 0.5563], ["Ga", 0.998, 0.3337, 0.5558], ["N", 0.0, 0.5, 0.5423], ["N", 0.1667, 0.8333, 0.5423], ["N", 0.0, 0.0, 0.5423], ["N", 0.1667, 0.3333, 0.5423], ["N", 0.3333, 0.6667, 0.5423], ["N", 0.3333, 0.1667, 0.5423], ["N", 0.5, 0.5, 0.5423], ["N", 0.6667, 0.8333, 0.5423], ["N", 0.5, 0.0, 0.5423], ["N", 0.6667, 0.3333, 0.5423], ["N", 0.8333, 0.6667, 0.5423], ["N", 0.8333, 0.1667, 0.5423], ["Ga", 0.0, 0.5, 0.4995], ["Ga", 0.1667, 0.8333, 0.4995], ["Ga", 0.0, 0.0, 0.4995], ["Ga", 0.1667, 0.3333, 0.4995], ["Ga", 0.3333, 0.6667, 0.4995], ["Ga", 0.3333, 0.1667, 0.4995], ["Ga", 0.5, 0.5, 0.4995], ["Ga", 0.6667, 0.8333, 0.4995], ["Ga", 0.5, 0.0, 0.4995], ["Ga", 0.6667, 0.3333, 0.4995], ["Ga", 0.8333, 0.6667, 0.4995], ["Ga", 0.8333, 0.1667, 0.4995], ["N", 0.1667, 0.6667, 0.4855], ["N", 0.3333, 1.0, 0.4855], ["N", 0.1667, 0.1667, 0.4855], ["N", 0.3333, 0.5, 0.4855], ["N", 0.5, 0.8333, 0.4855], ["N", 0.5, 0.3333, 0.4855], ["N", 0.6667, 0.6667, 0.4855], ["N", 0.8333, 1.0, 0.4855], ["N", 0.6667, 0.1667, 0.4855], ["N", 0.8333, 0.5, 0.4855], ["N", 0.0, 0.8333, 0.4855], ["N", 1.0, 0.3333, 0.4855], ["Ga", 0.1667, 0.6667, 0.4428], ["Ga", 0.3333, 1.0, 0.4428], ["Ga", 0.1667, 0.1667, 0.4428], ["Ga", 0.3333, 0.5, 0.4428], ["Ga", 0.5, 0.8333, 0.4428], ["Ga", 0.5, 0.3333, 0.4428], ["Ga", 0.6667, 0.6667, 0.4428], ["Ga", 0.8333, 1.0, 0.4428], ["Ga", 0.6667, 0.1667, 0.4428], ["Ga", 0.8333, 0.5, 0.4428], ["Ga", 0.0, 0.8333, 0.4428], ["Ga", 1.0, 0.3333, 0.4428], ["N", 0.0, 0.5, 0.4288], ["N", 0.1667, 0.8333, 0.4288], ["N", 0.0, 0.0, 0.4288], ["N", 0.1667, 0.3333, 0.4288], ["N", 0.3333, 0.6667, 0.4288], ["N", 0.3333, 0.1667, 0.4288], ["N", 0.5, 0.5, 0.4288], ["N", 0.6667, 0.8333, 0.4288], ["N", 0.5, 0.0, 0.4288], ["N", 0.6667, 0.3333, 0.4288], ["N", 0.8333, 0.6667, 0.4288], ["N", 0.8333, 0.1667, 0.4288], ["Ga", 0.0, 0.5, 0.386], ["Ga", 0.1667, 0.8333, 0.386], ["Ga", 0.0, 0.0, 0.386], ["Ga", 0.1667, 0.3333, 0.386], ["Ga", 0.3333, 0.6667, 0.386], ["Ga", 0.3333, 0.1667, 0.386], ["Ga", 0.5, 0.5, 0.386], ["Ga", 0.6667, 0.8333, 0.386], ["Ga", 0.5, 0.0, 0.386], ["Ga", 0.6667, 0.3333, 0.386], ["Ga", 0.8333, 0.6667, 0.386], ["Ga", 0.8333, 0.1667, 0.386], ["N", 0.1667, 0.6667, 0.372], ["N", 0.3333, 1.0, 0.372], ["N", 0.1667, 0.1667, 0.372], ["N", 0.3333, 0.5, 0.372], ["N", 0.5, 0.8333, 0.372], ["N", 0.5, 0.3333, 0.372], ["N", 0.6667, 0.6667, 0.372], ["N", 0.8333, 1.0, 0.372], ["N", 0.6667, 0.1667, 0.372], ["N", 0.8333, 0.5, 0.372], ["N", 0.0, 0.8333, 0.372], ["N", 1.0, 0.3333, 0.372], ["H", 0.3333, 1.0, 0.3498], ["H", 0.1667, 0.1667, 0.3498], ["H", 0.3333, 0.5, 0.3498], ["H", 0.5, 0.8333, 0.3498], ["H", 0.6667, 0.6667, 0.3498], ["H", 0.6667, 0.1667, 0.3498], ["H", 0.8333, 0.5, 0.3498], ["H", 0.0, 0.8333, 0.3498], ["H", 1.0, 0.3333, 0.3498], ["Ga", 0.9979, 0.498, 0.0032], ["Ga", 0.1665, 0.8272, 0.0024], ["Ga", 0.9938, 0.9933, 0.9984], ["Ga", 0.1602, 0.3268, 0.0031], ["Ga", 0.3343, 0.6629, 0.9996], ["Ga", 0.3296, 0.1657, 0.9987], ["Ga", 0.5014, 0.5008, 0.0005], ["Ga", 0.6635, 0.8311, 0.9989], ["Ga", 0.4947, 0.997, 0.9991], ["Ga", 0.6652, 0.3304, 0.0009], ["Ga", 0.8373, 0.6662, 0.0006], ["Ga", 0.8266, 0.161, 0.0009], ["N", 0.1692, 0.6629, 0.0155], ["N", 0.3315, 0.0006, 0.0135], ["N", 0.1624, 0.1595, 0.0136], ["N", 0.3316, 0.4948, 0.0144], ["N", 0.4961, 0.8319, 0.0137], ["N", 0.4953, 0.3299, 0.0135], ["N", 0.6698, 0.6681, 0.014], ["N", 0.8301, 0.9955, 0.0142], ["N", 0.6604, 0.1616, 0.0141], ["N", 0.8314, 0.4982, 0.0153], ["N", 0.0014, 0.8329, 0.0141], ["N", 0.9927, 0.3281, 0.0154], ["Ga", 0.1679, 0.6663, 0.0575], ["Ga", 0.334, 0.0009, 0.0565], ["Ga", 0.1662, 0.1647, 0.0565], ["Ga", 0.3337, 0.5, 0.0569], ["Ga", 0.4997, 0.8334, 0.0563], ["Ga", 0.499, 0.3327, 0.0564], ["Ga", 0.6675, 0.6676, 0.0565], ["Ga", 0.833, 0.999, 0.0564], ["Ga", 0.6658, 0.1658, 0.0567], ["Ga", 0.8329, 0.5, 0.0574], ["Ga", 0.9999, 0.8337, 0.0568], ["Ga", 0.9985, 0.3323, 0.0576], ["N", 0.0, 0.5, 0.0707], ["N", 0.1667, 0.8333, 0.0707], ["N", 0.0, 0.0, 0.0707], ["N", 0.1667, 0.3333, 0.0707], ["N", 0.3333, 0.6667, 0.0707], ["N", 0.3333, 0.1667, 0.0707], ["N", 0.5, 0.5, 0.0707], ["N", 0.6667, 0.8333, 0.0707], ["N", 0.5, 0.0, 0.0707], ["N", 0.6667, 0.3333, 0.0707], ["N", 0.8333, 0.6667, 0.0707], ["N", 0.8333, 0.1667, 0.0707], ["Ga", 0.0, 0.5, 0.1135], ["Ga", 0.1667, 0.8333, 0.1135], ["Ga", 0.0, 0.0, 0.1135], ["Ga", 0.1667, 0.3333, 0.1135], ["Ga", 0.3333, 0.6667, 0.1135], ["Ga", 0.3333, 0.1667, 0.1135], ["Ga", 0.5, 0.5, 0.1135], ["Ga", 0.6667, 0.8333, 0.1135], ["Ga", 0.5, 0.0, 0.1135], ["Ga", 0.6667, 0.3333, 0.1135], ["Ga", 0.8333, 0.6667, 0.1135], ["Ga", 0.8333, 0.1667, 0.1135], ["N", 0.1667, 0.6667, 0.1275], ["N", 0.3333, 1.0, 0.1275], ["N", 0.1667, 0.1667, 0.1275], ["N", 0.3333, 0.5, 0.1275], ["N", 0.5, 0.8333, 0.1275], ["N", 0.5, 0.3333, 0.1275], ["N", 0.6667, 0.6667, 0.1275], ["N", 0.8333, 1.0, 0.1275], ["N", 0.6667, 0.1667, 0.1275], ["N", 0.8333, 0.5, 0.1275], ["N", 0.0, 0.8333, 0.1275], ["N", 1.0, 0.3333, 0.1275], ["Ga", 0.1667, 0.6667, 0.1702], ["Ga", 0.3333, 1.0, 0.1702], ["Ga", 0.1667, 0.1667, 0.1702], ["Ga", 0.3333, 0.5, 0.1702], ["Ga", 0.5, 0.8333, 0.1702], ["Ga", 0.5, 0.3333, 0.1702], ["Ga", 0.6667, 0.6667, 0.1702], ["Ga", 0.8333, 1.0, 0.1702], ["Ga", 0.6667, 0.1667, 0.1702], ["Ga", 0.8333, 0.5, 0.1702], ["Ga", 0.0, 0.8333, 0.1702], ["Ga", 1.0, 0.3333, 0.1702], ["N", 0.0, 0.5, 0.1842], ["N", 0.1667, 0.8333, 0.1842], ["N", 0.0, 0.0, 0.1842], ["N", 0.1667, 0.3333, 0.1842], ["N", 0.3333, 0.6667, 0.1842], ["N", 0.3333, 0.1667, 0.1842], ["N", 0.5, 0.5, 0.1842], ["N", 0.6667, 0.8333, 0.1842], ["N", 0.5, 0.0, 0.1842], ["N", 0.6667, 0.3333, 0.1842], ["N", 0.8333, 0.6667, 0.1842], ["N", 0.8333, 0.1667, 0.1842], ["Ga", 0.0, 0.5, 0.227], ["Ga", 0.1667, 0.8333, 0.227], ["Ga", 0.0, 0.0, 0.227], ["Ga", 0.1667, 0.3333, 0.227], ["Ga", 0.3333, 0.6667, 0.227], ["Ga", 0.3333, 0.1667, 0.227], ["Ga", 0.5, 0.5, 0.227], ["Ga", 0.6667, 0.8333, 0.227], ["Ga", 0.5, 0.0, 0.227], ["Ga", 0.6667, 0.3333, 0.227], ["Ga", 0.8333, 0.6667, 0.227], ["Ga", 0.8333, 0.1667, 0.227], ["N", 0.1667, 0.6667, 0.241], ["N", 0.3333, 1.0, 0.241], ["N", 0.1667, 0.1667, 0.241], ["N", 0.3333, 0.5, 0.241], ["N", 0.5, 0.8333, 0.241], ["N", 0.5, 0.3333, 0.241], ["N", 0.6667, 0.6667, 0.241], ["N", 0.8333, 1.0, 0.241], ["N", 0.6667, 0.1667, 0.241], ["N", 0.8333, 0.5, 0.241], ["N", 0.0, 0.8333, 0.241], ["N", 1.0, 0.3333, 0.241], ["H", 0.3333, 1.0, 0.2632], ["H", 0.1667, 0.1667, 0.2632], ["H", 0.3333, 0.5, 0.2632], ["H", 0.5, 0.8333, 0.2632], ["H", 0.6667, 0.6667, 0.2632], ["H", 0.6667, 0.1667, 0.2632], ["H", 0.8333, 0.5, 0.2632], ["H", 0.0, 0.8333, 0.2632], ["H", 1.0, 0.3333, 0.2632], ["O", 0.1493, 0.612, 0.9104], ["O", 0.7434, 0.2335, 0.7731], ["Hf", 0.7412, 0.2395, 0.73], ["O", 0.6562, 0.3514, 0.6565], ["O", 0.634, 0.6103, 0.8364], ["O", 0.8676, 0.663, 0.9602], ["Sr", 0.91, 0.749, 0.7453], ["O", 0.8109, 0.9954, 0.9135], ["Hf", 0.6868, 0.5011, 0.9389], ["O", 0.4848, 0.6074, 0.7299], ["O", 0.4764, 0.3395, 0.7689], ["O", 0.4886, 0.5896, 0.8832], ["O", 0.984, 0.3234, 0.9144], ["Sr", 0.4272, 0.6932, 0.6811], ["O", 0.0864, 0.8558, 0.9154], ["O", 0.6412, 0.3431, 0.7122], ["O", 0.1613, 0.3675, 0.6485], ["O", 0.513, 0.816, 0.9106], ["O", 0.3368, 0.6273, 0.9598], ["O", 0.2991, 0.4395, 0.9196], ["O", 0.2098, 0.2223, 0.8131], ["O", 0.4267, 0.829, 0.7845], ["O", 0.0318, 0.7002, 0.7028], ["Hf", 0.1803, 0.1301, 0.7256], ["Hf", 0.5361, 0.4438, 0.8657], ["O", 0.178, 0.494, 0.6985], ["O", 0.6725, 0.136, 0.8363], ["O", 0.7103, 0.6939, 0.9185], ["O", 0.9237, 0.3676, 0.8572], ["O", 0.1803, 0.5254, 0.7643], ["Hf", 0.1601, 0.4824, 0.9396], ["O", 0.2346, 0.6262, 0.8266], ["O", 0.8653, 0.4941, 0.8093], ["Hf", 0.6353, 0.9833, 0.9336], ["O", 0.5018, 0.0467, 0.6541], ["O", 0.4753, 0.9977, 0.9569], ["O", 0.0189, 0.355, 0.806], ["Sr", 0.6481, 0.818, 0.8635], ["O", 0.8723, 0.173, 0.6527], ["Hf", 0.5641, 0.5111, 0.7988], ["Sr", 0.1426, 0.0171, 0.8597], ["O", 0.9083, 0.4294, 0.7125], ["O", 0.2035, 0.8308, 0.651], ["O", 0.5283, 0.3952, 0.9109], ["Sr", 0.185, 0.4655, 0.8664], ["O", 0.0267, 0.5201, 0.9634], ["Hf", 0.8175, 0.2975, 0.8139], ["Sr", 0.3636, 0.9535, 0.7434], ["Hf", 0.8989, 0.867, 0.915], ["O", 0.0639, 0.6722, 0.7611], ["Sr", 0.8403, 0.9797, 0.683], ["O", 0.8829, 0.6805, 0.6546], ["O", 0.6454, 0.3288, 0.8704], ["O", 0.9578, 0.4633, 0.6561], ["Hf", 0.0008, 0.3234, 0.6807], ["O", 0.6268, 0.8263, 0.9599], ["O", 0.7386, 0.6052, 0.7075], ["O", 0.4574, 0.5081, 0.655], ["O", 0.0144, 0.9472, 0.715], ["Hf", 0.5002, 0.6433, 0.9271], ["O", 0.1143, 0.2141, 0.6936], ["O", 0.9034, 0.881, 0.8735], ["O", 0.3591, 0.0816, 0.8976], ["O", 0.6567, 0.129, 0.9003], ["O", 0.278, 0.0306, 0.6999], ["Hf", 0.066, 0.597, 0.8], ["O", 0.1384, 0.7903, 0.8172], ["Hf", 0.4873, 0.1687, 0.6816], ["O", 0.3701, 0.053, 0.8282], ["O", 0.3825, 0.3131, 0.7094], ["Hf", 0.3013, 0.9845, 0.9364], ["Hf", 0.8177, 0.5112, 0.6808], ["O", 0.1175, 0.303, 0.9637], ["Hf", 0.3526, 0.1844, 0.7977], ["O", 0.3889, 0.5209, 0.7909], ["Hf", 0.5243, 0.1065, 0.8639], ["Hf", 0.0284, 0.6653, 0.9336], ["Hf", 0.9717, 0.1541, 0.9363], ["Hf", 0.176, 0.3518, 0.7864], ["O", 0.5352, 0.5253, 0.9609], ["O", 0.9691, 0.9864, 0.9585], ["O", 0.3283, 0.2998, 0.8711], ["Hf", 0.8156, 0.3335, 0.8916], ["O", 0.3213, 0.7374, 0.7264], ["O", 0.8023, 0.1325, 0.961], ["O", 0.6723, 0.3481, 0.9618], ["O", 0.3472, 0.1987, 0.6523], ["O", 0.8497, 0.5135, 0.9122], ["Hf", 0.3151, 0.2669, 0.9136], ["Hf", 0.3859, 0.6601, 0.7591], ["O", 0.1081, 0.1274, 0.9096], ["O", 0.4526, 0.8968, 0.858], ["Hf", 0.092, 0.8741, 0.6769], ["O", 0.122, 0.2278, 0.7546], ["O", 0.022, 0.9763, 0.6525], ["Hf", 0.1084, 0.5932, 0.7236], ["O", 0.3133, 0.1486, 0.9561], ["O", 0.5591, 0.0863, 0.7145], ["O", 0.5018, 0.3433, 0.825], ["O", 0.6373, 0.8317, 0.6556], ["Hf", 0.2979, 0.3302, 0.6706], ["O", 0.2485, 0.0655, 0.7636], ["Hf", 0.5675, 0.4739, 0.7298], ["O", 0.6865, 0.5977, 0.7655], ["O", 0.8625, 0.1795, 0.7118], ["O", 0.1814, 0.8143, 0.9623], ["Hf", 0.3371, 0.8373, 0.8225]]}, "structure_after_r2scan": {"lattice_angstrom": [[9.567, 5.524, 0.0], [-9.567, 5.524, 0.0], [0.0, 0.0, 45.77]], "sites_fractional": [["Ga", 0.9944, 0.4952, 0.6151], ["Ga", 0.1726, 0.8359, 0.6122], ["Ga", 0.0055, 0.999, 0.6136], ["Ga", 0.1628, 0.3365, 0.609], ["Ga", 0.3327, 0.6677, 0.6043], ["Ga", 0.3366, 0.1722, 0.612], ["Ga", 0.503, 0.5075, 0.6147], ["Ga", 0.6688, 0.8368, 0.6163], ["Ga", 0.5021, 0.0096, 0.6149], ["Ga", 0.6688, 0.3381, 0.6149], ["Ga", 0.8421, 0.6722, 0.6145], ["Ga", 0.8388, 0.1679, 0.614], ["N", 0.1621, 0.6623, 0.599], ["N", 0.3368, 0.0062, 0.5985], ["N", 0.1682, 0.1694, 0.5987], ["N", 0.337, 0.5028, 0.5972], ["N", 0.5004, 0.8394, 0.6001], ["N", 0.504, 0.3408, 0.5996], ["N", 0.6715, 0.6709, 0.6009], ["N", 0.8367, 0.9992, 0.5999], ["N", 0.6719, 0.1718, 0.6002], ["N", 0.8338, 0.5021, 0.5996], ["N", 0.0056, 0.8344, 0.5983], ["N", 0.9973, 0.336, 0.5974], ["Ga", 0.163, 0.6653, 0.5557], ["Ga", 0.3342, 0.0011, 0.5563], ["Ga", 0.1664, 0.1656, 0.5562], ["Ga", 0.3346, 0.4988, 0.5549], ["Ga", 0.5032, 0.8372, 0.5563], ["Ga", 0.5015, 0.3349, 0.5569], ["Ga", 0.6679, 0.6675, 0.5577], ["Ga", 0.8341, 0.0, 0.5573], ["Ga", 0.6681, 0.1683, 0.5574], ["Ga", 0.8329, 0.5001, 0.5572], ["Ga", 0.9999, 0.8332, 0.5564], ["Ga", 0.9983, 0.3337, 0.5558], ["N", 0.0, 0.5, 0.5423], ["N", 0.1667, 0.8333, 0.5423], ["N", 0.0, 0.0, 0.5423], ["N", 0.1667, 0.3333, 0.5423], ["N", 0.3333, 0.6667, 0.5423], ["N", 0.3333, 0.1667, 0.5423], ["N", 0.5, 0.5, 0.5423], ["N", 0.6667, 0.8333, 0.5423], ["N", 0.5, 0.0, 0.5423], ["N", 0.6667, 0.3333, 0.5423], ["N", 0.8333, 0.6667, 0.5423], ["N", 0.8333, 0.1667, 0.5423], ["Ga", 0.0, 0.5, 0.4995], ["Ga", 0.1667, 0.8333, 0.4995], ["Ga", 0.0, 0.0, 0.4995], ["Ga", 0.1667, 0.3333, 0.4995], ["Ga", 0.3333, 0.6667, 0.4995], ["Ga", 0.3333, 0.1667, 0.4995], ["Ga", 0.5, 0.5, 0.4995], ["Ga", 0.6667, 0.8333, 0.4995], ["Ga", 0.5, 0.0, 0.4995], ["Ga", 0.6667, 0.3333, 0.4995], ["Ga", 0.8333, 0.6667, 0.4995], ["Ga", 0.8333, 0.1667, 0.4995], ["N", 0.1667, 0.6667, 0.4855], ["N", 0.3333, 1.0, 0.4855], ["N", 0.1667, 0.1667, 0.4855], ["N", 0.3333, 0.5, 0.4855], ["N", 0.5, 0.8333, 0.4855], ["N", 0.5, 0.3333, 0.4855], ["N", 0.6667, 0.6667, 0.4855], ["N", 0.8333, 1.0, 0.4855], ["N", 0.6667, 0.1667, 0.4855], ["N", 0.8333, 0.5, 0.4855], ["N", 0.0, 0.8333, 0.4855], ["N", 1.0, 0.3333, 0.4855], ["Ga", 0.1667, 0.6667, 0.4428], ["Ga", 0.3333, 1.0, 0.4428], ["Ga", 0.1667, 0.1667, 0.4428], ["Ga", 0.3333, 0.5, 0.4428], ["Ga", 0.5, 0.8333, 0.4428], ["Ga", 0.5, 0.3333, 0.4428], ["Ga", 0.6667, 0.6667, 0.4428], ["Ga", 0.8333, 1.0, 0.4428], ["Ga", 0.6667, 0.1667, 0.4428], ["Ga", 0.8333, 0.5, 0.4428], ["Ga", 0.0, 0.8333, 0.4428], ["Ga", 1.0, 0.3333, 0.4428], ["N", 0.0, 0.5, 0.4288], ["N", 0.1667, 0.8333, 0.4288], ["N", 0.0, 0.0, 0.4288], ["N", 0.1667, 0.3333, 0.4288], ["N", 0.3333, 0.6667, 0.4288], ["N", 0.3333, 0.1667, 0.4288], ["N", 0.5, 0.5, 0.4288], ["N", 0.6667, 0.8333, 0.4288], ["N", 0.5, 0.0, 0.4288], ["N", 0.6667, 0.3333, 0.4288], ["N", 0.8333, 0.6667, 0.4288], ["N", 0.8333, 0.1667, 0.4288], ["Ga", 0.0, 0.5, 0.386], ["Ga", 0.1667, 0.8333, 0.386], ["Ga", 0.0, 0.0, 0.386], ["Ga", 0.1667, 0.3333, 0.386], ["Ga", 0.3333, 0.6667, 0.386], ["Ga", 0.3333, 0.1667, 0.386], ["Ga", 0.5, 0.5, 0.386], ["Ga", 0.6667, 0.8333, 0.386], ["Ga", 0.5, 0.0, 0.386], ["Ga", 0.6667, 0.3333, 0.386], ["Ga", 0.8333, 0.6667, 0.386], ["Ga", 0.8333, 0.1667, 0.386], ["N", 0.1667, 0.6667, 0.372], ["N", 0.3333, 1.0, 0.372], ["N", 0.1667, 0.1667, 0.372], ["N", 0.3333, 0.5, 0.372], ["N", 0.5, 0.8333, 0.372], ["N", 0.5, 0.3333, 0.372], ["N", 0.6667, 0.6667, 0.372], ["N", 0.8333, 1.0, 0.372], ["N", 0.6667, 0.1667, 0.372], ["N", 0.8333, 0.5, 0.372], ["N", 0.0, 0.8333, 0.372], ["N", 1.0, 0.3333, 0.372], ["H", 0.3333, 1.0, 0.3498], ["H", 0.1667, 0.1667, 0.3498], ["H", 0.3333, 0.5, 0.3498], ["H", 0.5, 0.8333, 0.3498], ["H", 0.6667, 0.6667, 0.3498], ["H", 0.6667, 0.1667, 0.3498], ["H", 0.8333, 0.5, 0.3498], ["H", 0.0, 0.8333, 0.3498], ["H", 1.0, 0.3333, 0.3498], ["Ga", 0.9985, 0.4982, 0.0027], ["Ga", 0.1669, 0.8273, 0.002], ["Ga", 0.9944, 0.9937, 0.9983], ["Ga", 0.1605, 0.3267, 0.0028], ["Ga", 0.3346, 0.6628, 0.9992], ["Ga", 0.33, 0.1658, 0.9985], ["Ga", 0.5018, 0.5006, 0.0], ["Ga", 0.6639, 0.8309, 0.9986], ["Ga", 0.4957, 0.9974, 0.9989], ["Ga", 0.6654, 0.3305, 0.0006], ["Ga", 0.8377, 0.6672, 0.9998], ["Ga", 0.8276, 0.1612, 0.0003], ["N", 0.1698, 0.6632, 0.0152], ["N", 0.3322, 0.0007, 0.0133], ["N", 0.1629, 0.1597, 0.0135], ["N", 0.332, 0.4949, 0.014], ["N", 0.4967, 0.832, 0.0134], ["N", 0.4959, 0.3301, 0.0134], ["N", 0.6702, 0.6679, 0.0136], ["N", 0.8307, 0.9958, 0.0139], ["N", 0.6615, 0.1619, 0.0138], ["N", 0.8322, 0.4993, 0.0147], ["N", 0.0017, 0.8327, 0.0138], ["N", 0.9933, 0.3284, 0.0151], ["Ga", 0.168, 0.6664, 0.0573], ["Ga", 0.334, 0.0009, 0.0564], ["Ga", 0.1662, 0.1648, 0.0564], ["Ga", 0.3337, 0.4999, 0.0567], ["Ga", 0.4997, 0.8334, 0.0562], ["Ga", 0.499, 0.3328, 0.0563], ["Ga", 0.6677, 0.6676, 0.0563], ["Ga", 0.8329, 0.999, 0.0563], ["Ga", 0.6659, 0.1658, 0.0565], ["Ga", 0.833, 0.5003, 0.057], ["Ga", 0.9998, 0.8336, 0.0566], ["Ga", 0.9984, 0.3323, 0.0573], ["N", 0.0, 0.5, 0.0707], ["N", 0.1667, 0.8333, 0.0707], ["N", 0.0, 0.0, 0.0707], ["N", 0.1667, 0.3333, 0.0707], ["N", 0.3333, 0.6667, 0.0707], ["N", 0.3333, 0.1667, 0.0707], ["N", 0.5, 0.5, 0.0707], ["N", 0.6667, 0.8333, 0.0707], ["N", 0.5, 0.0, 0.0707], ["N", 0.6667, 0.3333, 0.0707], ["N", 0.8333, 0.6667, 0.0707], ["N", 0.8333, 0.1667, 0.0707], ["Ga", 0.0, 0.5, 0.1135], ["Ga", 0.1667, 0.8333, 0.1135], ["Ga", 0.0, 0.0, 0.1135], ["Ga", 0.1667, 0.3333, 0.1135], ["Ga", 0.3333, 0.6667, 0.1135], ["Ga", 0.3333, 0.1667, 0.1135], ["Ga", 0.5, 0.5, 0.1135], ["Ga", 0.6667, 0.8333, 0.1135], ["Ga", 0.5, 0.0, 0.1135], ["Ga", 0.6667, 0.3333, 0.1135], ["Ga", 0.8333, 0.6667, 0.1135], ["Ga", 0.8333, 0.1667, 0.1135], ["N", 0.1667, 0.6667, 0.1275], ["N", 0.3333, 1.0, 0.1275], ["N", 0.1667, 0.1667, 0.1275], ["N", 0.3333, 0.5, 0.1275], ["N", 0.5, 0.8333, 0.1275], ["N", 0.5, 0.3333, 0.1275], ["N", 0.6667, 0.6667, 0.1275], ["N", 0.8333, 1.0, 0.1275], ["N", 0.6667, 0.1667, 0.1275], ["N", 0.8333, 0.5, 0.1275], ["N", 0.0, 0.8333, 0.1275], ["N", 1.0, 0.3333, 0.1275], ["Ga", 0.1667, 0.6667, 0.1702], ["Ga", 0.3333, 1.0, 0.1702], ["Ga", 0.1667, 0.1667, 0.1702], ["Ga", 0.3333, 0.5, 0.1702], ["Ga", 0.5, 0.8333, 0.1702], ["Ga", 0.5, 0.3333, 0.1702], ["Ga", 0.6667, 0.6667, 0.1702], ["Ga", 0.8333, 1.0, 0.1702], ["Ga", 0.6667, 0.1667, 0.1702], ["Ga", 0.8333, 0.5, 0.1702], ["Ga", 0.0, 0.8333, 0.1702], ["Ga", 1.0, 0.3333, 0.1702], ["N", 0.0, 0.5, 0.1842], ["N", 0.1667, 0.8333, 0.1842], ["N", 0.0, 0.0, 0.1842], ["N", 0.1667, 0.3333, 0.1842], ["N", 0.3333, 0.6667, 0.1842], ["N", 0.3333, 0.1667, 0.1842], ["N", 0.5, 0.5, 0.1842], ["N", 0.6667, 0.8333, 0.1842], ["N", 0.5, 0.0, 0.1842], ["N", 0.6667, 0.3333, 0.1842], ["N", 0.8333, 0.6667, 0.1842], ["N", 0.8333, 0.1667, 0.1842], ["Ga", 0.0, 0.5, 0.227], ["Ga", 0.1667, 0.8333, 0.227], ["Ga", 0.0, 0.0, 0.227], ["Ga", 0.1667, 0.3333, 0.227], ["Ga", 0.3333, 0.6667, 0.227], ["Ga", 0.3333, 0.1667, 0.227], ["Ga", 0.5, 0.5, 0.227], ["Ga", 0.6667, 0.8333, 0.227], ["Ga", 0.5, 0.0, 0.227], ["Ga", 0.6667, 0.3333, 0.227], ["Ga", 0.8333, 0.6667, 0.227], ["Ga", 0.8333, 0.1667, 0.227], ["N", 0.1667, 0.6667, 0.241], ["N", 0.3333, 1.0, 0.241], ["N", 0.1667, 0.1667, 0.241], ["N", 0.3333, 0.5, 0.241], ["N", 0.5, 0.8333, 0.241], ["N", 0.5, 0.3333, 0.241], ["N", 0.6667, 0.6667, 0.241], ["N", 0.8333, 1.0, 0.241], ["N", 0.6667, 0.1667, 0.241], ["N", 0.8333, 0.5, 0.241], ["N", 0.0, 0.8333, 0.241], ["N", 1.0, 0.3333, 0.241], ["H", 0.3333, 1.0, 0.2632], ["H", 0.1667, 0.1667, 0.2632], ["H", 0.3333, 0.5, 0.2632], ["H", 0.5, 0.8333, 0.2632], ["H", 0.6667, 0.6667, 0.2632], ["H", 0.6667, 0.1667, 0.2632], ["H", 0.8333, 0.5, 0.2632], ["H", 0.0, 0.8333, 0.2632], ["H", 1.0, 0.3333, 0.2632], ["O", 0.15, 0.6095, 0.91], ["O", 0.7432, 0.2338, 0.7726], ["Hf", 0.7528, 0.2478, 0.7296], ["O", 0.6635, 0.3579, 0.6559], ["O", 0.6418, 0.6158, 0.8371], ["O", 0.8671, 0.6671, 0.9587], ["Sr", 0.9248, 0.7544, 0.746], ["O", 0.812, 0.9914, 0.9133], ["Hf", 0.6867, 0.4986, 0.9385], ["O", 0.5002, 0.6192, 0.7286], ["O", 0.4887, 0.3472, 0.7692], ["O", 0.4818, 0.588, 0.8822], ["O", 0.9858, 0.3209, 0.9136], ["Sr", 0.442, 0.7073, 0.6813], ["O", 0.0875, 0.8527, 0.9142], ["O", 0.6542, 0.353, 0.7116], ["O", 0.1657, 0.3653, 0.6481], ["O", 0.5141, 0.8159, 0.9103], ["O", 0.3354, 0.6273, 0.9593], ["O", 0.2997, 0.438, 0.9193], ["O", 0.218, 0.2407, 0.8126], ["O", 0.4299, 0.8355, 0.7847], ["O", 0.0467, 0.7096, 0.7036], ["Hf", 0.1917, 0.1404, 0.7266], ["Hf", 0.541, 0.4466, 0.8657], ["O", 0.1908, 0.5073, 0.6954], ["O", 0.6733, 0.1338, 0.8355], ["O", 0.7042, 0.6868, 0.9169], ["O", 0.9289, 0.37, 0.8558], ["O", 0.2052, 0.5235, 0.7578], ["Hf", 0.1592, 0.4791, 0.9394], ["O", 0.2322, 0.6266, 0.8251], ["O", 0.8454, 0.4919, 0.8105], ["Hf", 0.6372, 0.9828, 0.9335], ["O", 0.5062, 0.0562, 0.6533], ["O", 0.4767, 0.9967, 0.9567], ["O", 0.0174, 0.3767, 0.8017], ["Sr", 0.6539, 0.8201, 0.8646], ["O", 0.8798, 0.1769, 0.6525], ["Hf", 0.5769, 0.5186, 0.7992], ["Sr", 0.1381, 0.9838, 0.8617], ["O", 0.9225, 0.4352, 0.7118], ["O", 0.2088, 0.8357, 0.6509], ["O", 0.53, 0.394, 0.9104], ["Sr", 0.2064, 0.4729, 0.8668], ["O", 0.0259, 0.5188, 0.9629], ["Hf", 0.8134, 0.2997, 0.8134], ["Sr", 0.3848, 0.9696, 0.7444], ["Hf", 0.8946, 0.859, 0.9166], ["O", 0.0644, 0.6556, 0.7638], ["Sr", 0.8506, 0.9842, 0.6836], ["O", 0.883, 0.6775, 0.6538], ["O", 0.6486, 0.3265, 0.8698], ["O", 0.9632, 0.4659, 0.6551], ["Hf", 0.0085, 0.3282, 0.6804], ["O", 0.6303, 0.8248, 0.9593], ["O", 0.7529, 0.6136, 0.7081], ["O", 0.462, 0.5173, 0.654], ["O", 0.0277, 0.9562, 0.7159], ["Hf", 0.4977, 0.6411, 0.9269], ["O", 0.1242, 0.2226, 0.6944], ["O", 0.901, 0.8713, 0.875], ["O", 0.3598, 0.0791, 0.8976], ["O", 0.6626, 0.1269, 0.8993], ["O", 0.2907, 0.0403, 0.7], ["Hf", 0.0508, 0.6002, 0.8046], ["O", 0.1329, 0.7948, 0.8216], ["Hf", 0.4988, 0.1794, 0.6815], ["O", 0.3738, 0.0562, 0.8277], ["O", 0.3942, 0.3221, 0.7098], ["Hf", 0.3029, 0.9839, 0.9367], ["Hf", 0.8273, 0.5166, 0.6807], ["O", 0.1173, 0.3009, 0.9633], ["Hf", 0.3569, 0.1945, 0.7988], ["O", 0.4033, 0.5324, 0.7905], ["Hf", 0.5273, 0.1056, 0.8638], ["Hf", 0.0295, 0.6629, 0.9329], ["Hf", 0.974, 0.152, 0.9354], ["Hf", 0.1821, 0.3672, 0.7859], ["O", 0.5346, 0.5227, 0.9604], ["O", 0.972, 0.9849, 0.9581], ["O", 0.3334, 0.3019, 0.8707], ["Hf", 0.821, 0.3339, 0.8906], ["O", 0.3346, 0.7507, 0.7263], ["O", 0.804, 0.1318, 0.9604], ["O", 0.6714, 0.3459, 0.9615], ["O", 0.3529, 0.2091, 0.6524], ["O", 0.8503, 0.5119, 0.9116], ["Hf", 0.3164, 0.2646, 0.9127], ["Hf", 0.4021, 0.6697, 0.7585], ["O", 0.1098, 0.1273, 0.9089], ["O", 0.4515, 0.8956, 0.8574], ["Hf", 0.1081, 0.8855, 0.6784], ["O", 0.1313, 0.2356, 0.7554], ["O", 0.0304, 0.9774, 0.6527], ["Hf", 0.1243, 0.5981, 0.7237], ["O", 0.314, 0.1473, 0.956], ["O", 0.5725, 0.0958, 0.7132], ["O", 0.5087, 0.3491, 0.8253], ["O", 0.6495, 0.8412, 0.655], ["Hf", 0.3073, 0.3421, 0.6715], ["O", 0.259, 0.0734, 0.7641], ["Hf", 0.5805, 0.4836, 0.7304], ["O", 0.6975, 0.609, 0.7656], ["O", 0.8698, 0.1832, 0.7115], ["O", 0.1796, 0.8142, 0.9619], ["Hf", 0.3367, 0.8391, 0.8223]]}, "definitions": "The barrier for holes is the channel's valence edge less the insulator's, and that for electrons is the insulator's conduction edge less the channel's. By our own rule, the glass's valence edge passes over one filled level for every 20 anions, which in oxides usually puts it 0.2 to 0.7 eV under the highest, and with nitrogen can put it further. Its conduction edge passes over up to as many empty levels that are spread over fewer than ten atoms.", "run_times": ["r²SCAN and HSE06 on the channel's crystal (4 atoms): 11 s on 16 vCPUs (Intel Xeon).", "melt, quench and vibrations of the glass with PET-MAD, 6 runs (98 atoms): 1,876 to 2,606 s each on 4 vCPUs (AMD EPYC).", "r²SCAN relaxation of the glass in the DFT code, 6 runs (98 atoms): 123 to 429 s each on 16 vCPUs (AMD EPYC, Intel Xeon).", "levels of the glass in the DFT code, once with HSE06 and twice with dielectric-dependent PBE0, 6 runs (98 atoms): 647 to 1,351 s each on 16 vCPUs (AMD EPYC, Intel Xeon).", "melt and quench of the insulator on the channel with PET-MAD, 10 runs (275 atoms): 570 to 1,622 s each on 16 vCPUs (AMD EPYC, Intel Xeon).", "r²SCAN relaxation of the stack in the DFT code, 10 runs (365 atoms): 509 to 1,015 s each on 16 vCPUs (AMD EPYC, Intel Xeon)."]}